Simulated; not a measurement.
{"formula": "MnTeSe4", "space_group": "P2/m", "property": "plasma frequency and Fermi velocity", "method": {"name": "r²SCAN+rVV10", "program": "The DFT code and BoltzTraP2 26.3.1", "known_error": "In our tests on 28 metals, its plasma frequencies missed the measured ones by 13% in the median and were mostly too high, most of all in the magnets Fe and FeSn, at 1.7 and 2.6 times the measured."}, "notes": ["BoltzTraP2 interpolated the bands from 999 irreducible k-points. The sums over the Fermi surface are at 300 K, without spin–orbit coupling. The plasma frequency is Drude's, unscreened. All electrons are taken to have one mean free path λ, which isn't calculated. Correlations that make electrons heavier are left out.", "These are the figures of the magnetic order that is given, and can change much with that order.", "The remaining notes are on the crystal's structure and ground state.", "Without a U, r²SCAN+rVV10 can turn an insulating sulfide or selenide with moments into a metal, as r²SCAN did GaV₄S₈ in our tests, though most such metals had no gap in HSE06 either.", "r²SCAN+rVV10 can give a metal moments that are too large, or that the real one lacks, and can choose the wrong order."], "structure": {"cell": {"a": 5.852, "b": 3.749, "c": 6.572, "beta": 91.09}, "sites": [["Mn", "1a", 0, 0, 0], ["Te", "1f", 0, 0.5, 0.5], ["Se", "2m", 0.2686, 0, 0.3062], ["Se", "2n", 0.2471, 0.5, 0.8629]], "relaxed_in": "r²SCAN+rVV10", "starting_structure": "a calculated one from the Open Quantum Materials Database"}, "values": {"plasma_frequency_eV": 1.99, "rms_fermi_velocity_1e5_m_per_s": 3.76, "resistivity_times_mean_free_path_1e-16_ohm_m2": 50.1, "lowest_plasma_frequency_eV": 1.63, "highest_plasma_frequency_eV": 2.46, "resistivity_times_mean_free_path_along_best_axis_1e-16_ohm_m2": 35.1, "resistivity_times_mean_free_path_along_worst_axis_1e-16_ohm_m2": 70.0, "spin_polarisation_of_current_percent": 84}, "ground_state": {"method": "r²SCAN+rVV10", "program": "dft", "energy_above_hull_meV_per_atom": 48, "magnetic_order": "ferromagnetic"}, "notes_on_the_results": {"notes": ["The plasma frequency is 2.46 eV at 7° from [101], 1.77 at 13° from [10−1] and 1.63 along b, with a root mean square of 1.99.", "The resistivity times λ is 35.1 × 10⁻¹⁶ Ω m² at 2° from [101], 58.3 at 8° from [10−1] and 70.0 along b, with a harmonic mean of 50.1.", "The mean plasma frequency is 1.91 eV for the majority spin and 0.56 eV for the minority spin, which add in squares. In these sums the two spins have 0.24 and 0.02 states per eV and atom, with root-mean-square velocities of 3.76 and 3.87 × 10⁵ m/s. With one relaxation time, the current's spin polarisation is 84%, in favour of the majority spin."]}, "run_times": {"this_property": ["r²SCAN+rVV10 single point with band energies, 5 runs (6 atoms, 616 k-points, spin-polarised): from 21 s (bands at 371 k-points) to 55 s (bands at 999 k-points) on 16 vCPUs, summing to 2.5 min.", "BoltzTraP2, band interpolation and Boltzmann transport, 3 runs (6 atoms, 5 bands): from 3 s (145 irreducible k-points) to 6 s (999 irreducible k-points) on 4 vCPUs (AMD EPYC), summing to 13 s.", "Together these used 41 vCPU-minutes."]}}